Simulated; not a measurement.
{"formula": "CaNi2Sn", "space_group": "Pmma", "property": "Mössbauer parameters", "of": {"nucleus": "119Sn"}, "method": {"name": "r²SCAN", "program": "dft", "known_error": "In our tests its isomer shifts missed 27 measured ones by 0.12 mm/s on average, and its splittings were typically a quarter off, and too large for tin(II)."}, "notes": ["The parameters are for atoms at rest. Velocities are for the γ ray of 23.87 keV. The splitting has the sign of eQVzz, for the excited level's tabulated quadrupole moment Q of −132 mb (Stone, IAEA, INDC(NDS)-0833, 2021).", "The isomer shift is against CaSnO₃ or SnO₂, from the density at the nucleus by a straight line that is fitted to the measured shifts of 27 sites. How well it ranks similar crystals hasn't been tested.", "Spin–orbit coupling is left out, which can move the gradients at and beside Sn. In our tests it moved some heavy elements' by next to nothing, and Bi's in Bi₂Se₃ by over half."], "values": {"sites": {"Sn": {"isomer_shift_mm_per_s": 1.92, "quadrupole_splitting_mm_per_s": -0.81, "Vzz_1e21_V_per_m2": 9.7, "asymmetry": 0.28, "Vzz_axis": "along a"}}}, "structure": {"cell": {"a": 5.137, "b": 4.033, "c": 7.021}, "sites": [["Ca", "2e", 0.25, 0, 0.2901], ["Ni", "2b", 0, 0.5, 0], ["Ni", "2e", 0.25, 0, 0.8983], ["Sn", "2f", 0.25, 0.5, 0.6749]], "relaxed_in": "r²SCAN", "starting_structure": "a calculated one from the Alexandria database"}, "ground_state": {"method": "r²SCAN", "program": "dft", "energy_above_hull_meV_per_atom": 44, "magnetic_order": "none", "kind_of_order_is_decided_in_this_method": false}, "notes_on_the_results": {"notes": ["By Löwdin's projections, Sn's valence shell holds 1.48 s and 3.08 p electrons, of which the p orbital along the axis of Vzz holds 0.98 electrons, and the two across it 1.05 each on average. These counts move charge from anions to cations, so they compare only between sites with like neighbours, and to about 0.03 electron. In our tests an imbalance of under 0.2 electron followed the gradient poorly. In a few test crystals an s electron was worth about +3.6 mm/s of shift, and a p electron −0.4."]}, "run_times": {"this_property": ["r²SCAN single point with electric field gradients, 2 runs (8 atoms): 36 s (1,296 k-points) and 46 s (2,560 k-points) on 16 vCPUs (Intel Xeon).", "r²SCAN single point (8 atoms, 630 k-points): 2.0 min on 4 vCPUs (Intel Xeon).", "Together these used 30 vCPU-minutes."]}}